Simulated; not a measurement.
{"material": "amorphous SiO₂/largely crystalline HfO₂ with an oxide layer of 50% Be and 50% In", "family": "dipole layers between amorphous silica and largely crystalline hafnia", "design": {"dopant": "Be", "codopant": "In", "share": 50}, "added_cations_1e14_per_cm2": {"Be": 3.63, "In": 3.63}, "method": "Learned potentials made this structure. NEP89 quenched the two films, and PET-MAD relaxed them, and then, with every mass set to 25 u, melted the middle of the stack at 5000 K, held it at 3200 K for 4.5 ps, cooled it to 1400 K in 9 ps and then to 100 K, and relaxed it. r²SCAN at 500 eV (PAW, Γ point, dipole correction) then relaxed it for up to 12 steps, towards 0.12 eV/Å. Atoms tagged 0 stayed where the potentials put them, and those tagged 2 moved as one body. The undoped stacks' and crystalline oxides' values were calculated beforehand in the DFT code, with the same PAW files. A threshold shift is the vacuum step of a blank, which is the same stack with a layer of HfO₂, less this stack's.", "check_against_measurements": "This method missed its check: for six elements, differences between mean shifts were 0.32 V off, where 0.25 was allowed and predicting no change gives 0.44. That supports a large change's direction, and not its size. The other quantities are unchecked. No measured shift was compared for Be. No measured shift was compared for In.", "limits": "There is no silicon channel, gate metal or fixed charge, and the layer was put at the interface by hand. The potentials have no explicit long-range electrostatics. PET-MAD's energies favour large dipoles more than r²SCAN's do, so it probably exaggerates differences between layers. The slab's free faces can set its gap. The melt's height is fixed by an assumed volume for each oxide, which the added thickness mostly repeats.", "note": "This is one small glass. Its step scatters from glass to glass by 0.6 to 1.2 V, depending on the layer, so only the mean of many is a prediction. A state's shares are as the DFT code divides it among the atoms, and another division would give other shares.", "zero_of_the_shifts": "The blank only adds HfO₂ to HfO₂, which should shift nothing, yet its vacuum step lies 0.26 ± 0.05 V from that of the stack with no layer, for an unknown cause. So the zero of these shifts is unsure by about that much, and those from the blank were mostly more negative than the measured ones. This layer's mean shift is negative from the blank and positive from the stack with no layer, so the calculation doesn't show which way it moves a threshold.", "threshold_shift_of_all_cells_V": {"mean": -0.078, "standard_error": 0.077, "cells": 125, "mean_from_the_stack_with_no_layer": 0.182}, "r2SCAN": {"vacuum_step_hafnia_less_silica_eV": 0.79, "slab_gap_eV": 3.143, "highest_filled_state_shares": {"O": 0.95, "Si": 0.0, "Hf": 0.04, "In": 0.0, "Be": 0.0}, "lowest_empty_state_shares": {"O": 0.57, "Si": 0.12, "Hf": 0.0, "In": 0.28, "Be": 0.01}, "threshold_shift_V": -1.524, "largest_force_left_eV_per_angstrom": 0.097, "dopants": {"Be": {"effective_coordination_number": 3.34, "oxygen_bond_angstrom": 1.604, "share_of_its_oxygens_on_Si": 0.23, "share_of_its_oxygens_on_Hf": 0.77}, "In": {"effective_coordination_number": 4.44, "oxygen_bond_angstrom": 2.113, "share_of_its_oxygens_on_Si": 0.41, "share_of_its_oxygens_on_Hf": 0.53}}, "Si_O_Si_bridges": 40, "oxygens_on_one_Si": 15, "O_O_bonds": 0}, "structure_from_the_learned_potentials": {"cell_angstrom": [10.5, 10.5, 29.0], "elements": "O O Si O O O O O O O Si O O O Si Si O O Si Si O O Si Si O O Si O Si Si O Si Si Si Si Si O Si Si O Si O Si O O O O O Si O O O O O O Si O O O O O O O Si O O Si O O O O O O Hf Hf Hf O O O Hf O O O O O Hf O O O Hf Hf Hf O O O Hf O O O O O Hf O O O O O O O Hf O O O O Hf O Hf O O Hf Hf O O O Hf O O O O O Hf O Hf Hf Hf Hf O Hf O O O Hf O Hf O O In O O Be In In O O Be Be O O Be In O O", "tags": "101000101101001011110110100000111000111111111010111100001000001000010111221122212111221111121222212112122121221211111212211122222221111211122221111111111111111111", "positions_angstrom": [[8.817, 8.878, 10.332], [10.096, 2.97, 6.38], [5.557, 8.544, 13.853], [10.276, 7.886, 8.503], [8.275, 9.634, 7.86], [0.673, 5.413, 7.622], [8.69, 5.557, 10.286], [6.567, 9.819, 5.715], [1.303, 6.378, 10.062], [5.152, 8.398, 12.257], [7.968, 6.648, 6.729], [0.017, 9.726, 12.351], [10.433, 0.871, 7.924], [6.603, 4.826, 8.721], [7.862, 7.034, 15.005], [10.237, 1.318, 6.37], [3.201, 10.402, 16.151], [9.263, 0.945, 10.772], [8.214, 1.732, 11.77], [2.258, 6.544, 11.411], [8.426, 7.992, 5.873], [3.555, 0.901, 11.041], [6.756, 4.492, 16.127], [3.906, 7.888, 8.279], [3.856, 6.247, 11.082], [9.047, 0.356, 5.745], [1.273, 0.52, 8.755], [5.052, 3.951, 6.899], [8.095, 9.594, 6.247], [8.754, 8.41, 8.812], [5.649, 3.464, 15.595], [4.87, 7.487, 10.973], [3.219, 2.207, 10.104], [2.573, 0.771, 6.216], [4.541, 2.48, 7.35], [5.128, 10.182, 6.38], [4.536, 7.843, 14.851], [1.581, 3.829, 11.917], [9.915, 9.992, 10.923], [8.155, 7.804, 16.384], [7.28, 5.936, 9.679], [5.292, 10.155, 14.139], [4.407, 3.642, 14.534], [2.855, 3.551, 10.909], [1.79, 5.363, 12.43], [2.347, 10.496, 7.651], [8.11, 3.186, 10.999], [4.578, 6.407, 8.13], [9.318, 4.007, 10.337], [0.162, 3.881, 11.141], [6.347, 6.876, 10.52], [6.745, 5.853, 15.292], [7.896, 7.128, 8.298], [5.435, 1.147, 7.062], [3.135, 2.264, 6.554], [9.962, 4.317, 7.342], [6.845, 0.93, 11.666], [4.354, 2.448, 8.957], [2.32, 7.533, 8.04], [6.473, 6.124, 6.372], [8.878, 5.3, 6.619], [1.109, 0.936, 5.535], [4.301, 8.43, 9.756], [0.96, 6.769, 8.515], [9.624, 3.639, 8.789], [4.681, 8.892, 7.265], [5.628, 5.337, 7.522], [1.814, 1.88, 9.367], [3.78, 10.468, 5.456], [2.277, 8.003, 12.02], [1.487, 2.645, 12.97], [0.831, 10.004, 9.953], [5.775, 5.643, 21.533], [7.03, 2.141, 23.115], [8.661, 7.793, 18.268], [0.487, 1.782, 19.313], [8.498, 5.645, 21.72], [5.775, 2.142, 21.533], [5.738, 0.392, 23.49], [2.088, 3.155, 16.883], [5.736, 7.398, 23.489], [1.388, 1.282, 17.485], [7.098, 8.044, 13.973], [9.583, 3.908, 19.915], [0.483, 3.894, 23.481], [9.614, 7.393, 22.008], [6.923, 7.081, 19.108], [10.48, 8.962, 17.782], [6.841, 2.331, 18.882], [1.016, 9.083, 19.512], [9.464, 1.687, 15.104], [7.032, 9.14, 23.115], [4.745, 0.63, 19.91], [3.25, 2.144, 21.729], [5.778, 9.138, 21.531], [9.612, 3.893, 22.007], [0.484, 0.393, 23.482], [9.973, 0.212, 19.946], [8.5, 9.142, 21.721], [1.358, 3.768, 18.76], [7.872, 0.849, 15.901], [4.362, 7.396, 22.019], [9.873, 7.394, 19.895], [8.179, 7.391, 23.538], [2.924, 3.893, 23.541], [8.809, 1.94, 13.259], [5.736, 3.896, 23.49], [9.274, 1.971, 17.991], [8.177, 3.893, 23.533], [1.774, 9.142, 23.115], [5.504, 10.298, 17.678], [0.482, 7.393, 23.482], [4.856, 3.879, 19.91], [4.037, 6.412, 17.711], [5.373, 5.716, 19.188], [9.576, 5.633, 17.872], [3.535, 0.55, 18.18], [0.526, 5.637, 21.525], [1.837, 7.016, 19.346], [1.776, 5.641, 23.113], [7.031, 5.643, 23.114], [4.413, 7.501, 19.871], [2.004, 0.428, 19.704], [3.937, 5.168, 14.574], [9.613, 0.394, 22.009], [3.247, 9.146, 21.729], [2.923, 0.394, 23.544], [3.248, 5.645, 21.727], [0.522, 2.141, 21.527], [8.179, 0.392, 23.536], [4.364, 0.394, 22.02], [2.704, 8.991, 18.23], [3.27, 6.579, 15.802], [1.327, 9.592, 16.324], [7.323, 0.69, 17.726], [4.364, 3.896, 22.018], [0.266, 3.147, 15.702], [8.344, 3.659, 18.356], [1.785, 5.202, 16.417], [0.524, 9.138, 21.527], [8.496, 2.142, 21.721], [1.776, 2.143, 23.113], [2.922, 7.393, 23.542], [0.525, 5.535, 19.379], [2.984, 0.52, 13.642], [7.835, 9.573, 18.758], [2.041, 9.988, 12.118], [3.736, 2.442, 17.733], [3.123, 2.737, 15.076], [5.55, 2.335, 19.904], [10.274, 5.186, 15.792], [5.846, 9.073, 19.42], [4.809, 3.012, 13.125], [1.773, 7.869, 15.54], [3.873, 10.404, 14.819], [2.415, 1.964, 13.915], [6.569, 4.794, 17.751], [0.222, 0.2, 15.128], [3.214, 7.499, 18.726], [5.082, 1.09, 12.558], [8.233, 3.789, 16.21], [9.219, 6.316, 14.504]]}, "structure_after_r2SCAN": {"cell_angstrom": [10.5, 10.5, 29.0], "elements": "O O Si O O O O O O O Si O O O Si Si O O Si Si O O Si Si O O Si O Si Si O Si Si Si Si Si O Si Si O Si O Si O O O O O Si O O O O O O Si O O O O O O O Si O O Si O O O O O O Hf Hf Hf O O O Hf O O O O O Hf O O O Hf Hf Hf O O O Hf O O O O O Hf O O O O O O O Hf O O O O Hf O Hf O O Hf Hf O O O Hf O O O O O Hf O Hf Hf Hf Hf O Hf O O O Hf O Hf O O In O O Be In In O O Be Be O O Be In O O", "tags": "101000101101001011110110100000111000111111111010111100001000001000010111221122212111221111121222212112122121221211111212211122222221111211122221111111111111111111", "positions_angstrom": [[8.807, 8.885, 10.327], [10.096, 2.97, 6.38], [5.549, 8.538, 13.876], [10.276, 7.886, 8.503], [8.275, 9.634, 7.86], [0.673, 5.413, 7.622], [8.691, 5.548, 10.279], [6.567, 9.819, 5.715], [1.297, 6.365, 10.053], [5.143, 8.39, 12.27], [7.968, 6.648, 6.729], [0.014, 9.68, 12.354], [10.433, 0.871, 7.924], [6.603, 4.826, 8.721], [7.84, 7.001, 15.011], [10.237, 1.318, 6.37], [3.183, 10.406, 16.179], [9.256, 0.941, 10.829], [8.204, 1.74, 11.821], [2.249, 6.537, 11.404], [8.426, 7.992, 5.873], [3.552, 0.905, 11.052], [6.718, 4.472, 16.151], [3.906, 7.888, 8.279], [3.848, 6.246, 11.06], [9.047, 0.356, 5.745], [1.273, 0.52, 8.755], [5.052, 3.951, 6.899], [8.095, 9.594, 6.247], [8.754, 8.41, 8.812], [5.598, 3.463, 15.606], [4.86, 7.493, 10.982], [3.221, 2.202, 10.112], [2.573, 0.771, 6.216], [4.541, 2.48, 7.35], [5.128, 10.182, 6.38], [4.505, 7.852, 14.857], [1.596, 3.819, 11.913], [9.912, 9.988, 10.933], [8.137, 7.771, 16.388], [7.274, 5.924, 9.697], [5.292, 10.149, 14.159], [4.351, 3.656, 14.56], [2.856, 3.561, 10.886], [1.788, 5.357, 12.421], [2.347, 10.496, 7.651], [8.122, 3.186, 11.02], [4.578, 6.407, 8.13], [9.324, 3.997, 10.347], [0.178, 3.873, 11.126], [6.339, 6.878, 10.509], [6.723, 5.826, 15.3], [7.896, 7.128, 8.298], [5.435, 1.147, 7.062], [3.135, 2.264, 6.554], [9.962, 4.317, 7.342], [6.819, 0.968, 11.708], [4.354, 2.448, 8.957], [2.32, 7.533, 8.04], [6.473, 6.124, 6.372], [8.878, 5.3, 6.619], [1.109, 0.936, 5.535], [4.312, 8.431, 9.75], [0.96, 6.769, 8.515], [9.624, 3.639, 8.789], [4.681, 8.892, 7.265], [5.628, 5.337, 7.522], [1.823, 1.879, 9.357], [3.78, 10.468, 5.456], [2.28, 8.008, 11.983], [1.507, 2.616, 12.939], [0.811, 10.012, 9.945], [5.738, 5.644, 21.57], [6.993, 2.142, 23.151], [8.634, 7.757, 18.281], [0.46, 1.774, 19.365], [8.461, 5.646, 21.757], [5.738, 2.143, 21.569], [5.701, 0.394, 23.526], [2.044, 3.156, 16.937], [5.699, 7.399, 23.526], [1.364, 1.272, 17.516], [7.08, 8.019, 13.978], [9.526, 3.926, 19.94], [0.446, 3.895, 23.518], [9.577, 7.395, 22.044], [6.888, 7.067, 19.112], [10.446, 8.962, 17.814], [6.828, 2.305, 18.936], [0.977, 9.08, 19.557], [9.407, 1.71, 15.178], [6.995, 9.141, 23.151], [4.71, 0.648, 19.935], [3.213, 2.145, 21.766], [5.741, 9.14, 21.568], [9.575, 3.895, 22.043], [0.447, 0.394, 23.519], [9.922, 0.223, 19.966], [8.463, 9.144, 21.758], [1.313, 3.768, 18.795], [7.836, 0.819, 15.951], [4.325, 7.397, 22.056], [9.834, 7.386, 19.918], [8.142, 7.393, 23.574], [2.887, 3.895, 23.578], [8.792, 1.962, 13.302], [5.699, 3.897, 23.526], [9.262, 1.982, 17.986], [8.14, 3.895, 23.57], [1.738, 9.144, 23.151], [5.48, 10.288, 17.71], [0.445, 7.394, 23.519], [4.844, 3.872, 19.929], [3.996, 6.436, 17.722], [5.33, 5.714, 19.21], [9.549, 5.639, 17.887], [3.516, 0.557, 18.217], [0.489, 5.639, 21.562], [1.804, 7.005, 19.37], [1.739, 5.642, 23.15], [6.994, 5.645, 23.151], [4.372, 7.495, 19.898], [1.965, 0.427, 19.743], [3.883, 5.182, 14.614], [9.576, 0.396, 22.045], [3.21, 9.147, 21.766], [2.886, 0.395, 23.581], [3.211, 5.646, 21.764], [0.486, 2.143, 21.564], [8.142, 0.393, 23.573], [4.327, 0.396, 22.057], [2.666, 8.998, 18.267], [3.222, 6.606, 15.839], [1.282, 9.632, 16.368], [7.303, 0.666, 17.783], [4.327, 3.897, 22.054], [0.246, 3.16, 15.715], [8.308, 3.636, 18.388], [1.759, 5.22, 16.441], [0.488, 9.14, 21.564], [8.459, 2.144, 21.757], [1.74, 2.144, 23.15], [2.885, 7.395, 23.579], [0.481, 5.543, 19.425], [2.982, 0.51, 13.678], [7.812, 9.539, 18.785], [2.025, 9.982, 12.186], [3.706, 2.448, 17.736], [3.073, 2.745, 15.097], [5.529, 2.335, 19.95], [10.242, 5.197, 15.829], [5.813, 9.062, 19.459], [4.748, 3.038, 13.137], [1.746, 7.922, 15.555], [3.869, 10.365, 14.862], [2.374, 1.95, 13.963], [6.53, 4.773, 17.768], [0.203, 0.25, 15.147], [3.178, 7.507, 18.758], [5.052, 1.108, 12.612], [8.19, 3.754, 16.221], [9.19, 6.285, 14.488]]}, "run_times": ["melt and quench of 2 cells with the learned potential PET-MAD, 64 runs (162 atoms): 2,107 to 5,176 s each on 4 vCPUs (AMD EPYC, Intel Xeon).", "r²SCAN relaxation, 128 runs (162 atoms): 114 to 849 s each on 16 vCPUs (AMD EPYC, Intel Xeon).", "HSE06 single point, 4 runs (162 atoms): 663 to 802 s each on 16 vCPUs (Intel Xeon)."]}